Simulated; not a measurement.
{"material": "amorphous SiO₂/largely crystalline HfO₂ with an oxide layer of 75% Gd and 25% Lu", "family": "dipole layers between amorphous silica and largely crystalline hafnia", "design": {"dopant": "Gd", "codopant": "Lu", "share": 25}, "added_cations_1e14_per_cm2": {"Gd": 5.44, "Lu": 1.81}, "method": "Learned potentials made this structure. NEP89 quenched the two films, and PET-MAD relaxed them, and then, with every mass set to 25 u, melted the middle of the stack at 5000 K, held it at 3200 K for 4.5 ps, cooled it to 1400 K in 9 ps and then to 100 K, and relaxed it. r²SCAN in VASP at 420 eV (PAW, Γ point, dipole correction) then relaxed it for up to 12 steps, towards 0.12 eV/Å. Atoms tagged 0 stayed where the potentials put them, and those tagged 2 moved as one body. A threshold shift is the vacuum step of a blank, which is the same stack with a layer of HfO₂, less this stack's. The learned potential is poor for open 4f shells, so it melted Y in place of Gd, and only the DFT relaxation tells the two apart. There Gd is trivalent, with its 4f electrons held in the core, so their levels are left out of the gap. Our DFT code has no PAW file of Eu, Gd or Yb with 4f in the core, so VASP calculated these cells. The undoped ones are our DFT code's.", "check_against_measurements": "This method missed its check: for six elements, differences between mean shifts were 0.32 V off, where 0.25 was allowed and predicting no change gives 0.44. That supports a large change's direction, and not its size. The other quantities are unchecked. Measured with Gd alone, in other stacks: about −0.35 V from a cap of unknown dose, though +0.11 V without the gate's silicon overlayer (Caraveo-Frescas et al., Applied Physics Letters, 2012). No measured shift was compared for Lu.", "limits": "There is no silicon channel, gate metal or fixed charge, and the layer was put at the interface by hand. The potentials have no explicit long-range electrostatics. PET-MAD's energies favour large dipoles more than r²SCAN's do, so it probably exaggerates differences between layers. The slab's free faces can set its gap. The melt's height is fixed by an assumed volume for each oxide, which the added thickness mostly repeats.", "note": "This is one small glass. Its step scatters from glass to glass by 0.6 to 1.2 V, depending on the layer, so only the mean of many is a prediction. A state's shares are of its weight inside VASP's PAW spheres, and another division would give other shares.", "zero_of_the_shifts": "The blank only adds HfO₂ to HfO₂, which should shift nothing, yet its vacuum step lies 0.26 ± 0.05 V from that of the stack with no layer, for an unknown cause. So the zero of these shifts is unsure by about that much, and those from the blank were mostly more negative than the measured ones.", "threshold_shift_of_all_cells_V": {"mean": -0.464, "standard_error": 0.085, "cells": 128, "mean_from_the_stack_with_no_layer": -0.2}, "r2SCAN": {"vacuum_step_hafnia_less_silica_eV": 0.191, "slab_gap_eV": 3.664, "highest_filled_state_shares": {"O": 0.94, "Si": 0.0, "Hf": 0.06, "Gd": 0.0, "Lu": 0.0}, "lowest_empty_state_shares": {"O": 0.43, "Si": 0.31, "Hf": 0.04, "Gd": 0.21, "Lu": 0.01}, "threshold_shift_V": -1.075, "largest_force_left_eV_per_angstrom": 0.313, "dopants": {"Gd": {"effective_coordination_number": 5.35, "oxygen_bond_angstrom": 2.302, "share_of_its_oxygens_on_Si": 0.4, "share_of_its_oxygens_on_Hf": 0.6}, "Lu": {"effective_coordination_number": 5.19, "oxygen_bond_angstrom": 2.158, "share_of_its_oxygens_on_Si": 0.18, "share_of_its_oxygens_on_Hf": 0.82}}, "Si_O_Si_bridges": 43, "oxygens_on_one_Si": 10, "O_O_bonds": 0}, "structure_from_the_learned_potentials": {"cell_angstrom": [10.5, 10.5, 29.0], "elements": "O Si O O O O Si O O O Si O O Si O O Si Si Si O O Si O O O Si Si O Si O O O Si O O Si Si O O Si O Si O Si O O O O Si Si O O Si O O Si O O Si O O O O O O O Si O O O Si O O O Hf O O O O O Hf O O Hf O O Hf O O O Hf O O O Hf O O O Hf O Hf O O O O O O O O O O O Hf O O Hf Hf Hf O O Hf O O Hf Hf Hf Hf Hf Hf Hf O O O Hf Hf Hf O O O O O O Hf O Gd O Gd Gd Gd Lu O O O Gd Gd O O O O O O O O Lu", "tags": "01001000101100110111010010110011010010011000100000010010000101110110111111221222111211221221211221211122211212222211212222212122211111112111121211111111111111111111", "positions_angstrom": [[7.891, 5.193, 6.278], [9.214, 1.788, 10.354], [6.822, 0.282, 8.008], [1.609, 0.13, 7.959], [1.864, 1.539, 10.243], [0.536, 1.276, 5.837], [8.693, 3.921, 6.942], [8.406, 7.182, 7.98], [3.766, 9.076, 12.026], [0.491, 7.145, 7.872], [8.774, 4.709, 10.049], [7.723, 1.9, 9.816], [2.058, 3.404, 5.328], [9.74, 7.282, 8.918], [9.652, 6.096, 10.057], [7.225, 9.175, 9.914], [4.563, 2.6, 8.217], [2.769, 7.917, 11.448], [2.12, 5.197, 11.45], [7.328, 4.999, 10.648], [5.439, 8.671, 7.711], [7.915, 2.561, 15.269], [3.94, 5.146, 5.19], [1.858, 6.798, 5.599], [2.316, 5.345, 9.806], [4.308, 0.776, 5.888], [5.855, 5.451, 11.28], [3.133, 7.788, 9.845], [6.03, 9.64, 8.862], [7.02, 7.79, 5.805], [5.96, 10.4, 12.511], [3.963, 1.311, 11.818], [7.302, 1.797, 8.274], [9.781, 8.735, 9.627], [4.41, 7.724, 5.444], [0.564, 7.515, 6.276], [8.682, 9.362, 10.651], [9.622, 7.086, 5.648], [4.414, 2.258, 5.14], [3.083, 2.369, 10.916], [9.17, 0.382, 11.182], [1.221, 1.483, 8.761], [6.127, 2.892, 8.315], [3.434, 6.524, 5.926], [5.356, 4.234, 12.264], [3.928, 3.719, 7.262], [5.436, 10.142, 5.531], [4.317, 1.161, 7.48], [8.194, 6.815, 6.399], [3.628, 3.622, 5.673], [8.135, 2.38, 6.99], [3.094, 6.393, 12.041], [0.884, 2.815, 6.258], [3.536, 6.479, 7.535], [10.134, 1.537, 9.068], [1.424, 10.497, 6.337], [8.848, 4.271, 8.503], [2.868, 0.084, 5.6], [5.616, 8.594, 6.095], [9.449, 3.361, 10.96], [0.703, 9.109, 6.018], [8.662, 8.47, 11.986], [2.542, 3.63, 11.762], [4.925, 10.215, 9.918], [10.112, 3.799, 6.169], [4.002, 2.8, 9.691], [3.518, 6.328, 9.192], [1.507, 2.741, 7.774], [6.086, 6.715, 12.339], [9.435, 1.95, 15.001], [4.672, 10.317, 11.529], [4.926, 5.821, 9.935], [5.487, 3.671, 15.606], [0.539, 7.174, 14.776], [10.115, 0.565, 22.331], [8.368, 9.949, 22.044], [4.951, 0.567, 17.499], [6.616, 9.627, 23.856], [8.366, 7.226, 21.852], [8.363, 1.976, 21.845], [8.992, 6.814, 15.737], [3.155, 6.511, 20.047], [6.853, 8.381, 19.172], [4.864, 8.48, 23.433], [10.185, 5.866, 20.063], [2.719, 3.833, 16.834], [1.364, 8.482, 23.437], [1.364, 4.703, 22.047], [0.183, 3.025, 18.194], [4.864, 9.95, 22.042], [8.364, 3.227, 23.431], [2.721, 3.752, 19.91], [8.365, 4.701, 22.044], [7.094, 6.032, 15.846], [8.348, 7.058, 19.597], [3.116, 1.934, 23.8], [3.119, 7.186, 23.809], [2.45, 1.358, 17.562], [6.615, 5.814, 22.336], [3.025, 0.56, 20.172], [10.279, 7.384, 12.988], [10.308, 0.667, 20.005], [4.862, 4.702, 22.045], [6.611, 7.186, 23.804], [6.614, 1.935, 23.798], [9.926, 8.374, 19.96], [5.035, 3.508, 18.163], [4.861, 7.227, 21.849], [1.467, 5.935, 18.091], [4.862, 1.976, 21.844], [10.111, 1.933, 23.803], [1.364, 9.951, 22.044], [3.114, 0.565, 22.33], [1.361, 7.229, 21.854], [8.947, 5.995, 13.63], [4.208, 2.337, 16.629], [8.366, 8.479, 23.435], [10.118, 4.863, 18.171], [3.113, 9.628, 23.857], [1.361, 1.978, 21.847], [4.863, 3.227, 23.43], [10.116, 9.626, 23.86], [10.112, 7.184, 23.813], [1.219, 7.292, 19.694], [10.114, 5.817, 22.338], [9.963, 9.893, 18.586], [1.363, 3.229, 23.433], [6.616, 0.564, 22.329], [3.113, 5.817, 22.337], [3.176, 10.232, 18.466], [10.018, 5.15, 16.225], [9.185, 7.606, 17.592], [4.488, 8.715, 18.424], [6.524, 4.624, 17.315], [5.119, 7.257, 19.715], [3.369, 4.817, 18.512], [6.614, 4.375, 23.858], [6.644, 6.098, 20.31], [5.069, 6.02, 18.157], [8.089, 10.325, 17.755], [8.147, 5.282, 18.446], [10.114, 4.374, 23.86], [6.26, 9.534, 17.508], [3.112, 4.375, 23.86], [1.876, 5.526, 15.473], [8.916, 8.55, 14.475], [6.899, 8.53, 13.4], [5.551, 5.427, 14.268], [0.844, 2.224, 16.211], [1.486, 2.109, 19.712], [7.614, 3.443, 13.93], [1.255, 8.241, 11.856], [7.873, 3.217, 16.734], [9.812, 4.013, 13.399], [5.547, 2.12, 13.569], [1.549, 8.999, 18.625], [7.0, 1.212, 15.104], [1.053, 3.696, 14.547], [0.688, 5.47, 12.184], [6.653, 9.019, 15.669], [3.914, 1.701, 14.804], [0.03, 0.13, 16.774], [3.795, 6.141, 14.995], [8.722, 10.355, 15.663]]}, "structure_after_r2SCAN": {"cell_angstrom": [10.5, 10.5, 29.0], "elements": "O Si O O O O Si O O O Si O O Si O O Si Si Si O O Si O O O Si Si O Si O O O Si O O Si Si O O Si O Si O Si O O O O Si Si O O Si O O Si O O Si O O O O O O O Si O O O Si O O O Hf O O O O O Hf O O Hf O O Hf O O O Hf O O O Hf O O O Hf O Hf O O O O O O O O O O O Hf O O Hf Hf Hf O O Hf O O Hf Hf Hf Hf Hf Hf Hf O O O Hf Hf Hf O O O O O O Hf O Gd O Gd Gd Gd Lu O O O Gd Gd O O O O O O O O Lu", "tags": "01001000101100110111010010110011010010011000100000010010000101110110111111221222111211221221211221211122211212222211212222212122211111112111121211111111111111111111", "positions_angstrom": [[7.891, 5.193, 6.278], [9.226, 1.785, 10.333], [6.822, 0.282, 8.008], [1.609, 0.13, 7.959], [1.83, 1.534, 10.25], [0.536, 1.276, 5.837], [8.693, 3.921, 6.942], [8.406, 7.182, 7.98], [3.714, 9.0, 12.006], [0.491, 7.145, 7.872], [8.831, 4.693, 10.051], [7.728, 1.898, 9.812], [2.058, 3.404, 5.328], [9.74, 7.282, 8.918], [9.682, 6.11, 10.059], [7.232, 9.187, 9.9], [4.563, 2.6, 8.217], [2.761, 7.826, 11.404], [2.157, 5.104, 11.379], [7.369, 4.988, 10.562], [5.439, 8.671, 7.711], [8.242, 2.049, 14.975], [3.94, 5.146, 5.19], [1.858, 6.798, 5.599], [2.352, 5.266, 9.742], [4.308, 0.776, 5.888], [5.896, 5.356, 11.197], [3.181, 7.715, 9.821], [6.03, 9.64, 8.862], [7.02, 7.79, 5.805], [5.962, 10.267, 12.383], [3.938, 1.201, 11.782], [7.302, 1.797, 8.274], [9.792, 8.771, 9.545], [4.41, 7.724, 5.444], [0.564, 7.515, 6.276], [8.709, 9.363, 10.601], [9.622, 7.086, 5.648], [4.414, 2.258, 5.14], [3.099, 2.295, 10.915], [9.19, 0.371, 11.148], [1.221, 1.483, 8.761], [6.127, 2.892, 8.315], [3.434, 6.524, 5.926], [5.501, 4.076, 12.145], [3.928, 3.719, 7.262], [5.436, 10.142, 5.531], [4.317, 1.161, 7.48], [8.194, 6.815, 6.399], [3.628, 3.622, 5.673], [8.135, 2.38, 6.99], [3.079, 6.313, 12.008], [0.884, 2.815, 6.258], [3.536, 6.479, 7.535], [10.124, 1.527, 9.026], [1.424, 10.497, 6.337], [8.848, 4.271, 8.503], [2.868, 0.084, 5.6], [5.616, 8.594, 6.095], [9.499, 3.342, 10.915], [0.703, 9.109, 6.018], [8.716, 8.404, 11.878], [2.635, 3.582, 11.737], [4.872, 10.151, 9.875], [10.112, 3.799, 6.169], [4.005, 2.72, 9.683], [3.551, 6.261, 9.166], [1.507, 2.741, 7.774], [6.097, 6.622, 12.239], [9.816, 1.558, 14.73], [4.627, 10.216, 11.484], [4.954, 5.719, 9.863], [5.78, 3.208, 15.368], [0.698, 6.713, 14.482], [10.532, -0.094, 21.923], [8.784, 9.289, 21.636], [5.359, -0.02, 17.185], [7.032, 8.967, 23.448], [8.783, 6.566, 21.444], [8.78, 1.316, 21.437], [9.217, 6.454, 15.508], [3.552, 5.889, 19.657], [7.274, 7.772, 18.882], [5.281, 7.82, 23.026], [10.621, 5.245, 19.656], [3.163, 3.324, 16.506], [1.78, 7.822, 23.029], [1.78, 4.043, 21.639], [0.658, 2.48, 17.69], [5.281, 9.29, 21.634], [8.781, 2.567, 23.023], [3.058, 3.142, 19.536], [8.782, 4.041, 21.637], [7.463, 5.499, 15.824], [8.779, 6.463, 19.299], [3.532, 1.274, 23.393], [3.536, 6.526, 23.401], [2.901, 0.84, 17.315], [7.031, 5.155, 21.928], [3.384, -0.099, 19.786], [10.295, 7.191, 12.809], [10.732, 0.04, 19.595], [5.279, 4.042, 21.638], [7.028, 6.527, 23.396], [7.03, 1.275, 23.391], [10.385, 7.768, 19.664], [5.426, 2.933, 17.974], [5.277, 6.567, 21.441], [1.836, 5.371, 17.675], [5.279, 1.316, 21.437], [10.528, 1.273, 23.396], [1.781, 9.291, 21.636], [3.531, -0.094, 21.922], [1.778, 6.569, 21.447], [8.886, 5.832, 13.419], [4.624, 1.802, 16.465], [8.783, 7.819, 23.027], [10.52, 4.276, 17.739], [3.53, 8.968, 23.449], [1.778, 1.318, 21.439], [5.28, 2.567, 23.023], [10.533, 8.966, 23.452], [10.528, 6.524, 23.405], [1.614, 6.682, 19.341], [10.531, 5.157, 21.931], [10.403, 9.228, 18.217], [1.779, 2.569, 23.025], [7.033, -0.096, 21.921], [3.53, 5.157, 21.93], [3.556, 9.617, 18.085], [10.219, 4.71, 15.812], [9.579, 7.17, 17.347], [4.918, 8.167, 18.176], [6.931, 4.056, 17.169], [5.534, 6.646, 19.365], [3.741, 4.247, 18.205], [7.03, 3.715, 23.451], [7.05, 5.457, 19.906], [5.428, 5.439, 17.8], [8.515, 9.768, 17.437], [8.604, 4.697, 18.153], [10.53, 3.714, 23.453], [6.672, 8.972, 17.294], [3.529, 3.715, 23.453], [2.27, 5.222, 15.248], [9.222, 8.28, 14.306], [6.964, 8.426, 13.293], [5.958, 5.187, 14.198], [1.501, 1.668, 15.708], [1.868, 1.495, 19.305], [7.896, 3.036, 13.725], [1.228, 8.145, 11.722], [8.153, 2.605, 16.478], [10.051, 3.879, 13.464], [5.694, 1.927, 13.425], [1.959, 8.356, 18.216], [7.369, 0.677, 14.723], [1.474, 3.393, 14.284], [0.693, 5.316, 12.024], [6.884, 8.314, 15.494], [4.051, 1.246, 14.662], [0.499, -0.42, 16.45], [4.187, 5.947, 14.871], [9.193, 10.014, 15.45]]}, "run_times": ["melt and quench of 2 cells with the learned potential PET-MAD, 64 runs (164 atoms): 1,991 to 5,593 s each on 4 vCPUs (AMD EPYC, Intel Xeon).", "r²SCAN relaxation in VASP, 128 runs (164 atoms): 2,190 to 6,919 s each on 16 vCPUs (AMD EPYC, Intel Xeon).", "a step, with no result as it stopped with an error, 8 runs: 3,705 to 4,633 s each on 16 vCPUs (AMD EPYC, Intel Xeon)."]}